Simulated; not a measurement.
{"formula": "SrAcZn2", "space_group": "Fm-3m", "property": "Bader charges", "method": {"name": "r²SCAN, with Bader's analysis of the density", "program": "our DFT code", "known_error": "In our tests on over 100 crystals, our DFT code's and VASP's mean charges of an element differed by 0.01 e in the median, and by about 0.3 e at most, in perchlorates, where our DFT code's match a calculation with all the electrons."}, "notes": ["A Bader charge is not an oxidation state: in a salt it's usually smaller, and in an alloy it also counts how the atoms share the space.", "Our own script averages the atoms' charges, and gives any maximum of the density on a bond between two like atoms of a non-metal or metalloid to those atoms.", "Electrons between the atoms, as in an electride, count as an atom's unless the density has a maximum there.", "The values leave out spin–orbit coupling."], "values": {"mean_charges_e": {"Sr": 1.24, "Ac": 1.24, "Zn": -1.24}, "mean_basin_volumes_Å3": {"Sr": 21.0, "Ac": 31.5, "Zn": 32.6}}, "structure": {"cell": {"a": 7.78}, "sites": [["Sr", "4a", 0, 0, 0], ["Ac", "4b", 0.5, 0.5, 0.5], ["Zn", "8c", 0.25, 0.25, 0.25]], "relaxed_in": "r²SCAN", "starting_structure": "a calculated one from the Materials Project"}, "ground_state": {"method": "r²SCAN", "program": "our DFT code", "energy_above_hull_meV_per_atom": 11, "magnetic_order": "none"}, "run_times": {"this_property": ["Our DFT code, r²SCAN single point with Bader charges (4 atoms, 12×12×12 k-mesh): 7 s on 4 vCPUs (AMD EPYC)."]}}